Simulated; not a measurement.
{"formula": "V2AlC", "space_group": "P6_3/mmc", "property": "the optical frequencies, with the atoms that move in each", "method": {"name": "lattice dynamics at Γ, starting from the crystal as relaxed in r²SCAN+D3", "program": "our DFT code", "run_in": "r²SCAN+D3", "as_run": ["Our DFT code calculated the vibrations at Γ by perturbation theory in r²SCAN+D3, for the relaxed crystal."], "in_general": "The harmonic frequencies at the zone centre of the primitive cell are calculated in the ground state's own method and magnetic order, for a metal or an insulator. They leave out the longitudinal shift, anharmonicity and the rest of the zone, so they can't show that a crystal is stable. Against 15 or more crystals' measurements, r²SCAN's and HSE06's highest frequency was typically 2 or 3% off, more if soft. Our DFT code gives the force constants, or VASP the forces on displaced atoms, from which our own scripts take them. The scripts impose the crystal's symmetry and the acoustic sum rule, and find the modes."}, "notes": ["Our DFT code calculated the vibrations at Γ by perturbation theory in r²SCAN+D3, for the relaxed crystal."], "structure": {"cell": {"a": 2.869, "c": 13.048}, "sites": [["V", "4f", "1/3", "2/3", 0.5862], ["Al", "2c", "1/3", "2/3", 0.25], ["C", "2a", 0, 0, 0]], "relaxed_in": "r²SCAN+D3", "starting_structure": "a calculated one from the Materials Project"}, "values": {"lowest_optical_vibration_at_Γ_in_cm⁻¹": 115, "highest_vibration_at_Γ_without_the_longitudinal_shift_in_cm⁻¹": 711}, "notes_on_the_results": {"notes": ["Optical vibrations at Γ in cm⁻¹, each with the element that has the largest share of its kinetic energy: 115 (×2, 90% V), 165 (×2, 85% Al), 173 (90% V), 204 (×2, 81% Al), 261 (×2, 100% V), 264 (×2, 85% V), 273 (63% Al), 372 (81% Al), 373 (100% V), 413 (63% V), 673 (90% C), 674 (90% C), 710 (×2, 90% C), 711 (×2, 90% C).", "Each element's frequency in cm⁻¹, if one of its atoms moved in every primitive cell, all in step, with the other atoms held, as a root mean square over sites and directions: V 277, Al 244 and C 663. That leaves out the forces between an atom and its own copies, the nearest 2.9 Å away, so an atom that moved alone could be far faster. The root mean square of all the frequencies at Γ, with the three acoustic ones as zero, is 404 cm⁻¹."]}, "run_times": {"this_calculation": ["Our DFT code, r²SCAN+D3 DFPT Γ-point phonons with their ground state (8 atoms, 1,156 k-points): 3.3 min on 16 vCPUs (Intel Xeon)."]}}